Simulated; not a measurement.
{"property": "core-level binding energies and their shifts (XPS)", "surface": "amorphous Al₂O₃ with 7.2 OH per nm²", "species": "MeOH (methanol), adsorbed whole. Its O is bonded to 1 Al of the surface.", "structure_from": "r²SCAN+rVV10 in our DFT code relaxed it, after a search with a learned potential. It's the lowest structure found in which the adsorbate stays whole, and its reactions, which may lead lower, weren't searched for. In that functional it lies at -1.10 eV from the clean slab and the free adsorbate.", "series": ["Core levels after adsorption of water and the alcohols, ROH, on amorphous Al₂O₃ with 7.2 OH per nm², changing the group R", "Core levels after adsorption of MeOH on hydroxylated amorphous oxides, changing the oxide", "Core levels after adsorption of MeOH on hydroxylated Al₂O₃, changing its form and face", "Core levels after adsorption of MeOH on amorphous Al₂O₃, changing how the surface is ended"], "slab": "The slab was cut from a glass that the learned potential PET-MAD-S 1.6 quenched from the melt, and that r²SCAN+rVV10 relaxed to zero stress. Its lower part is held, and carries three split water molecules. That potential placed the water, and annealed the slab, and r²SCAN+rVV10 then chose among several forms. Here its cell has 36 Al, 62 O, 18 H and C in all, on 1.11 nm², which makes 0.90 of the added species per nm². This is one patch of 1.1 nm² of one glass, whose sites differ from each other and from other patches'. The clean face is metastable, as a rearranged form of a slab of 111 atoms lies about 1.0 eV lower in r²SCAN+rVV10.", "definition": "A binding energy is the energy that takes one electron out of that atom's core shell, with the other electrons relaxed and the nuclei held, as in the main line of an X-ray photoelectron spectrum (XPS). It counts from the clean face's vacuum level, with the substrate's own lines held where they are on the clean face, as spectra are aligned in practice. A measured spectrum counts from the sample's Fermi level, and so lies several eV lower, so it's the distances between the lines here, the substrate's included, that compare with one. A shift is this line less the other, so that a positive one is a higher binding energy. Its initial-state part is the change in the depth of the shell's Kohn–Sham level without a hole, and its final-state part is the rest, which is negative where the hole is better screened. Satellites, multiplets and vibrations are left out.", "method": "Plane-wave PAW DFT in VASP 6.6.1, in r²SCAN, HSE06 and PBEsol, all on that one structure, with a cutoff of 450 eV, real-space projectors, Gaussian smearing of 0.05 eV, the Γ point, and the Coulomb kernel cut off across the vacuum. The PAW files are Al_GW, O, H and C. Each energy is the difference of two self-consistent total energies, with and without the hole (ΔSCF). The hole is spherical and has no spin, and the rest of the core is frozen. The runs have no spin. The electron leaves the slab. Our own classical correction turns the thin slab, with a hole in every cell, into a thick solid with one hole. It treats the hole as a charge in a layered dielectric (after Komsa and Pasquarello, Phys. Rev. Lett. 110, 095505, 2013), whose permittivity is the slab's own answer to a field in r²SCAN. With a hole the bands' fillings are held, with few or no empty bands, so VASP's warnings of too few bands and of their order are expected. The energy is minimised until a step gains under 3 meV, or for at most 16 steps (twice, if those still gain over 30), in PBEsol from the ground state's orbitals, and then in each other functional from the last one's. That aims at the state which grows out of the ground state, though where the hole pulls an empty level down, electrons can drift into it. Charges are Bader's, from critic2, and count the hole's own. They're only a rough guide to a shift, since a hole makes its atom's basin swell, and the border between two atoms of one element moves easily. So a species' gain of Bader electrons overstates what the hole draws from the slab, most of all where its atom is bonded to the surface. A bond here is a distance within about 0.4 Å of the sum of two covalent radii.", "scale": "The calculation gives only differences, so each functional is made to match one measured line of each element, which no shift depends on: O 1s at 539.9 eV in H2O gas (as given by Ozaki et al., 2016); C 1s at 290.84 eV in CH4 gas (as given by Wang and Chong, 2025); Al 2p3/2 at 72.7 eV from the Fermi level in aluminium (as given by Preobrajenski et al., 2021), with HSE06 made to match r²SCAN on AlCl3 gas instead. ", "known_errors": "Our lab check was on OH, water and small molecules on oxides, half of them on TiO₂. r²SCAN missed 14 measured shifts between two lines of one element in one sample by 0.30 eV on average, or 11% of their mean size (HSE06 by 0.31 eV and PBEsol by 0.29 eV), and by 1.1 at most, and had the right sign in 14 of the 14 of 0.2 eV or more. It missed 4 distances between lines of unlike elements by 0.34 eV on average, or 0.16% (HSE06 by 0.26 eV and PBEsol by 0.53 eV), and by 0.5 at most. That met our own marks. The scale of Al is set in a metallic crystal, and carries over to other materials less well. On such scales r²SCAN's binding energies of gases were off from measurements by -0.1 to +0.1 eV for Sn, -1.2 to -0.3 eV for Ti, -1.1 to -0.3 eV for Cr, +0.3 to +0.4 eV for Fe and +0.2 to +0.9 eV for Co (at most 0.3%), and no other element was tested. A distance between such a line and another element's has that error too, and shifts between like compounds should be surer. On the molecules by which we chose the PAW files, r²SCAN's shifts differed on average from those of all-electron PySCF, whose whole core relaxes, by 0.03 eV for O (2%; 8 molecules; 0.05 eV in the final-state part alone), 0.05 eV for C (1%; 10 molecules; 0.03 eV in the final-state part alone) and 0.15 eV for Al (6%; 6 molecules; 0.09 eV in the final-state part alone). In tests on a few insulators and semiconductors, a line moved by 0.03 eV on average and 0.16 at most with the holes twice as far apart, at the same coverage (21 holes, in PBEsol); by 0.03 eV on average and 0.10 at most with a thicker slab (9 holes, in PBEsol); by 0.01 eV on average and 0.08 at most with a finer k-mesh (15 holes, in PBEsol); by 0.03 eV on average and 0.13 at most with a cutoff of 600 eV and exact projectors (9 holes, in r²SCAN). Between our thin slabs of one compound, the distance of the substrate's own lines from each other varies by up to about 0.4 eV (0.7 in SrTiO₃). No shift of a surface species from a free molecule was checked against measurements, and such a one also has the error of the face's vacuum level. The lines are for this coverage, and include the field of the species in the other cells. In three PBEsol tests outside metals, a quarter of the coverage moved a line by 0.14 to 0.37 eV, or 14 to 27% of the species' change to the vacuum level. A line also depends on its structure: bonds 0.02 Å shorter moved one molecule's Hf 4f by 0.22 eV.", "substrate": {"about": "Its own lines are of a hole on one atom near the clean slab's middle, which is only 5 Å under its outermost atoms, moved by their initial-state shifts to the mean of that element's atoms there.", "binding_energy_eV": {"Al 2p3/2": {"r²SCAN": 79.2, "HSE06": 79.16, "PBEsol": 78.93}, "O 1s": {"r²SCAN": 536.03, "HSE06": 535.99, "PBEsol": 536.04}}, "standard_deviation_of_those_atoms'_levels_in_r²SCAN_eV": {"Al": 0.38, "O": 0.44}, "electronic_permittivity_in_the_slab's_middle_in_r²SCAN": 2.8, "change_of_the_vacuum_level_from_the_clean_face's_in_r²SCAN_eV": -0.64}, "lines": [{"line": "O 1s", "atom": "O1", "which_is": "O in MeOH, bonded to H and C, and to Al of the surface", "atoms_like_it_with_itself": 1, "bond_lengths_ang": {"H": [0.97], "C": [1.45], "surface Al": [1.98]}, "height_over_the_clean_face's_outermost_heavy_atom_ang": -0.1, "binding_energy_eV": {"r²SCAN": 539.91, "HSE06": 539.92, "PBEsol": 539.86}, "shifts": [{"from": "the substrate's own line", "eV": {"r²SCAN": 3.88, "HSE06": 3.93, "PBEsol": 3.81}, "initial-state_part_in_r²SCAN_eV": 2.79, "final-state_part_in_r²SCAN_eV": 1.09}, {"from": "free MeOH's O bonded to H and C", "eV": {"r²SCAN": 0.8, "HSE06": 0.82, "PBEsol": 0.68}, "initial-state_part_in_r²SCAN_eV": 2.18, "final-state_part_in_r²SCAN_eV": -1.38}], "in_r²SCAN": {"bader_charge_without_and_with_the_hole_e": [-1.24, -0.79], "species'_gain_of_bader_electrons_with_the_hole": 0.12, "correction_for_the_hole's_images_already_included_eV": 2.98}}, {"line": "C 1s", "atom": "C2", "which_is": "C in MeOH, bonded to 3 H and O", "atoms_like_it_with_itself": 1, "bond_lengths_ang": {"H": [1.08, 1.09, 1.09], "O": [1.45]}, "height_over_the_clean_face's_outermost_heavy_atom_ang": 1.0, "binding_energy_eV": {"r²SCAN": 292.54, "HSE06": 292.61, "PBEsol": 292.38}, "shifts": [{"from": "free MeOH's C bonded to 3 H and O", "eV": {"r²SCAN": 0.03, "HSE06": 0.09, "PBEsol": -0.1}, "initial-state_part_in_r²SCAN_eV": 1.11, "final-state_part_in_r²SCAN_eV": -1.08}], "in_r²SCAN": {"bader_charge_without_and_with_the_hole_e": [0.34, -0.6], "species'_gain_of_bader_electrons_with_the_hole": 0.12, "correction_for_the_hole's_images_already_included_eV": 3.12}}, {"line": "Al 2p3/2", "atom": "Al3", "which_is": "surface Al bonded to 5 O, and to O of the species", "atoms_like_it_with_itself": 1, "bond_lengths_ang": {"O": [1.83, 1.87, 1.91, 1.94, 2.05], "species O": [1.98]}, "height_over_the_clean_face's_outermost_heavy_atom_ang": -2.0, "binding_energy_eV": {"r²SCAN": 79.96, "HSE06": 79.93, "PBEsol": 79.66}, "shifts": [{"from": "the substrate's own line", "eV": {"r²SCAN": 0.76, "HSE06": 0.77, "PBEsol": 0.72}, "initial-state_part_in_r²SCAN_eV": 0.59, "final-state_part_in_r²SCAN_eV": 0.17}], "in_r²SCAN": {"bader_charge_without_and_with_the_hole_e": [2.52, 2.97], "correction_for_the_hole's_images_already_included_eV": 2.71}}], "agreement_of_the_functionals": {"shifts_whose_sign_they_agree_on": 3, "shifts_whose_sign_they_disagree_on": 0, "other_shifts_within_0.1_eV_of_zero_in_one_or_more": 1, "their_mean_span": "0.12 eV, or 9% of the shifts' mean size"}, "clean_face's_top_atoms'_binding_energies_in_r²SCAN_eV": ["O bonded to H and 2 Al, 1.3 Å deep: 537.32", "O bonded to H and 2 Al, 2.4 Å deep: 537.54", "Al bonded to 5 O, 1.4 Å deep: 79.40", "Al bonded to 5 O, 3.2 Å deep: 79.84", "O bonded to H and Al, 0.0 Å deep: 536.31", "O bonded to H and Al, 0.5 Å deep: 537.19", "O bonded to H and 3 Al, 2.9 Å deep: 537.35", "Al bonded to 6 O, 2.8 Å deep: 79.67", "O bonded to 3 Al, 2.8 Å deep: 535.97", "O bonded to 3 Al, 2.8 Å deep: 536.76", "Al bonded to 4 O, 3.0 Å deep: 79.31", "O bonded to 2 Al, 2.5 Å deep: 535.84"], "structure": {"about": "In Å, with z along the outward normal. The atoms with lines are numbered, and the rest of the species and the slab's nearest atoms follow.", "cell_ang": [[10.363, 0.0, 0.0], [-0.074, 10.699, 0.0], [0.0, 0.0, 24.0]], "atoms": ["O1 0.00 0.00 0.00", "C2 0.87 -0.24 1.13", "Al3 0.68 0.19 -1.85", "H 0.27 -0.35 2.03", "H 1.50 -1.12 0.95", "H 1.50 0.64 1.21", "H -0.65 -0.71 -0.09", "O 1.72 -1.32 -1.79", "O 2.00 1.36 -1.21", "O -0.92 -0.75 -2.26", "O -0.45 1.70 -2.33", "O 1.66 0.49 -3.62", "H 1.72 2.22 -0.83", "O 3.13 -2.96 0.17", "Al -1.79 0.69 -2.85", "Al 2.68 -1.08 -3.35", "H 3.91 -2.42 0.27", "Al 3.02 1.58 -2.73", "Al 2.25 -2.95 -1.32", "H 0.19 -3.78 0.02", "Al -0.92 -2.11 -3.40", "Al 0.13 3.04 -3.28", "O 0.72 -2.32 -3.97", "O 3.97 0.05 -2.64", "O 0.69 -3.90 -0.79", "O 1.87 3.19 -3.20"]}, "run_times": ["the ground state of a slab in VASP, in PBEsol and then r²SCAN and then HSE06, with its answer to a field (117 atoms): 744 s on 16 vCPUs (Intel Xeon).", "a core hole of a slab in VASP, in PBEsol and then r²SCAN and then HSE06, 3 runs (117 atoms): 405 to 597 s each on 16 vCPUs (AMD EPYC)."]}